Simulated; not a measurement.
{"formula": "Ti3Ge2", "space_group": "P4/mbm", "property": "Bader charges", "method": {"name": "r²SCAN, with Bader's analysis of the density", "program": "our DFT code", "known_error": "In our tests on over 100 crystals, our DFT code's and VASP's mean charges of an element differed by 0.01 e in the median, and by about 0.3 e at most, in perchlorates, where our DFT code's match a calculation with all the electrons."}, "notes": ["Sites are numbered by element in the order of the structure's list, and are given only where an element's atoms differ by 0.05 e or more.", "A Bader charge is not an oxidation state: in a salt it's usually smaller, and in an alloy it also counts how the atoms share the space.", "Our own script averages the atoms' charges, and gives any maximum of the density on a bond between two like atoms of a non-metal or metalloid to those atoms.", "Electrons between the atoms, as in an electride, count as an atom's unless the density has a maximum there."], "caution": "The crystal's structure or ground state is in some doubt; see the notes after the results.", "structure": {"cell": {"a": 6.768, "c": 3.491}, "sites": [["Ti", "2a", 0, 0, 0], ["Ti", "4h", 0.1688, 0.6688, 0.5], ["Ge", "4g", 0.3667, 0.8667, 0]], "relaxed_in": "r²SCAN", "starting_structure": "a calculated one from the Alexandria database"}, "values": {"mean_charges_e": {"Ti": 1.08, "Ge": -1.62}, "charges_of_unlike_sites_e": {"Ti1": 0.97, "Ti2": 1.14}, "mean_basin_volumes_Å3": {"Ti": 12.2, "Ge": 21.6}}, "ground_state": {"method": "r²SCAN", "program": "our DFT code", "energy_above_hull_meV_per_atom": 45, "magnetic_order": "antiferromagnetic", "kind_of_order_is_decided_in_this_method": false}, "notes_on_the_results": {"notes": ["The remaining notes are on the crystal's structure and ground state.", "The magnetic order is undecided, since the lowest states are too close to rank with confidence. Only some starts reach its moments, and DFT often gives such a metal moments that the real one lacks, so this one's may not be real."]}, "run_times": {"this_property": ["Our DFT code, r²SCAN single point with Bader charges (20 atoms, 288 k-points, spin-polarised): 50 s on 16 vCPUs (AMD EPYC)."]}}